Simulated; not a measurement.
{"formula": "NbV", "space_group": "Pm-3m", "property": "relaxed structure and formation energy", "method": {"name": "r²SCAN", "program": "dft", "known_error": "On magnetic metals in our tests, it missed measured formation enthalpies by 0.08 eV per atom and volumes by 2% on average. Its competing phases and elements may have used any of our builds. Put on one zero, their energies agreed within 0.13 meV per atom in nine of ten, but about one magnetic run in fifty ended in another state."}, "notes": ["A learned potential took the relaxation's first steps, and DFT finished it. No distortion of lower symmetry was looked for, except any that an order of spins or orbitals brings, so the crystal may be unstable against one.", "The hull is built from a list of measured and predicted phases of these elements, in the same method. Most of those were relaxed by a learned potential and then loosely by DFT, which in a few left the potential's cell as it was.", "In our tests the cohesive energies of 22 transition metals missed by 0.4 eV per atom on average, and a compound carries its elements' errors in proportion.", "The states at the Fermi level are averaged over about 0.1 eV.", "The formation energy is relative to bcc Nb and bcc V.", "r²SCAN can give a metal moments that are too large, or that the real one lacks, and can choose the wrong order."], "structure": {"cell": {"a": 3.178}, "sites": [["Nb", "1a", 0, 0, 0], ["V", "1b", 0.5, 0.5, 0.5]], "relaxed_in": "r²SCAN", "before_relaxation": {"source": "a calculated one from the Open Quantum Materials Database", "space_group": "Pm-3m", "cell": {"a": 3.161}, "sites": [["Nb", "1a", 0, 0, 0], ["V", "1b", 0.5, 0.5, 0.5]]}}, "values": {"formation_energy_eV_per_atom": 0.03, "energy_above_hull_meV_per_atom": 77, "cohesive_energy_eV_per_atom": 5.52, "band_gap_eV": 0.0, "states_at_fermi_level_per_eV_per_atom": 1.57, "unenhanced_sommerfeld_coefficient_mJ_per_K2_per_mol_of_atoms": 3.7, "density_g_per_cm3": 7.44, "volume_Å3_per_atom": 16.05, "magnetic_order": "antiferromagnetic", "kind_of_order_is_decided_in_this_method": true, "net_moment_μB_per_formula_unit": 0.0, "dimensions_of_bonding": 3, "is_polar": false, "nearest_neighbours_Å": {"Nb–V": 2.75}, "neighbours": {"Nb": "8 V at 2.75 Å and 6 Nb at 3.18 Å", "V": "8 Nb at 2.75 Å and 6 V at 3.18 Å"}, "lowest_mixture_of_other_formulas": [{"formula": "NbV2", "space_group": "P6_3/mmc", "share_of_atoms": 0.75, "formation_energy_eV_per_atom": -0.063, "structure_is_by_analogy": true}, {"formula": "Nb", "share_of_atoms": 0.25}], "energy_above_that_mixture_meV_per_atom": 77}, "measured": ["Measured on NbV (Im-3m): Sommerfeld coefficient 8.2 mJ/(K²·mol of atoms).", "Measured on Nb0.5V0.5 (alloy, Im-3m): Sommerfeld coefficient 8.16 mJ/(K²·mol of atoms)."], "notes_on_the_results": {"notes": ["Another structure of this formula, one from the Materials Project in space group Cmmm, lies 28 meV per atom above the crystal."]}, "run_times": {"relaxation_and_ground_state": ["The learned potential PET-OMat, first guess at the structure, which DFT may not use (2 atoms): 12 s on 4 vCPUs (AMD EPYC).", "r²SCAN single point, 8 runs: from 3 s (2 atoms, 13×13×13 k-mesh, light settings) to 9 s (8 atoms, 512 k-points, spin-polarised, light settings) on 4 vCPUs, summing to 49 s.", "r²SCAN relaxation, 4 runs (spin-polarised, 5 steps): from 10 s (2 atoms, 2,916 k-points) to 21 s (4 atoms, 15×15×15 k-mesh) on 4 vCPUs (Intel Xeon), summing to 62 s.", "r²SCAN single point with band energies (4 atoms, 15×15×15 k-mesh, bands at 132 k-points, spin-polarised): 3 s on one H100 GPU.", "Together these used 8.2 vCPU-minutes and 3 s of an H100."]}}